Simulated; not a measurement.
{"series": "Binding of NH₃, to give Pt(II) with n × ammonia, at a net charge of +2", "what_changes": "the number of ligands, n", "about": "These values are gathered from the members' own records, and the series may have further members that aren't given here. A pair of members is compared in the methods that have both. The methods disagree on it if two put it in opposite orders, each by more than any stated margin, and it's otherwise too close to tell if one is within that margin. Signs are counted likewise. A percentage is null where the mean size is within the margin. Agreement between methods doesn't show that they're right.", "quantities": [{"quantity": "log₁₀ K of binding, with 12 outer waters", "methods_and_checks": ["Single points in def2-TZVPD and SMD water, with any CCSD(T) in a local approximation (DLPNO) and near its basis limit, on B3LYP-D4's structures and vibrations of the lowest forms that a learned potential proposed, at 25 °C. Any CCSD(T) has ωB97M-V's outer waters. All methods share their arrangements, which scatter by about 6 kJ/mol a solute, so small differences between members may be chance. Against 553 binding constants that were measured, or follow from measured constants, ωB97M-V's values with 12 outer waters were 2.5 powers of ten off on average (50% of their mean size), with a mean error of +1.8. The other methods' average misses were: PBE0-D3(BJ) 3.3, r²SCAN-D4 2.9, CCSD(T) 2.5 (on 131). Between like-charged cases that differ only in the ion or the ligand, the 2741 changes were off by 67% of their measured mean size, and 92% of the 1754 of a power of ten or more had the right sign. Within one oxidation state, the 2708 changes were off by 67% of their measured mean size, and 92% of the 1736 of a power of ten or more had the right sign. The check of ωB97M-V, whose marks were 2 powers of ten, 50% and 85%, was missed."], "members": [{"member": "n = 1", "note": "[Pt(H₂O)₄]²⁺ + NH₃ ⇌ [Pt(NH₃)(H₂O)₃]²⁺ + H₂O.", "ωB97M-V": 12.4, "PBE0-D3(BJ)": 13.8, "r²SCAN-D4": 13.2, "CCSD(T)": 13.4}, {"member": "n = 2", "note": "[Pt(NH₃)(H₂O)₃]²⁺ + NH₃ ⇌ [Pt(NH₃)₂(H₂O)₂]²⁺ + H₂O.", "ωB97M-V": 12.2, "PBE0-D3(BJ)": 11.7, "r²SCAN-D4": 10.1, "CCSD(T)": 13.3}, {"member": "n = 3", "note": "[Pt(NH₃)₂(H₂O)₂]²⁺ + NH₃ ⇌ [Pt(NH₃)₃(H₂O)]²⁺ + H₂O.", "ωB97M-V": 9.2, "PBE0-D3(BJ)": 9.6, "r²SCAN-D4": 9.6, "CCSD(T)": 10.1}, {"member": "n = 4", "note": "[Pt(NH₃)₃(H₂O)]²⁺ + NH₃ ⇌ [Pt(NH₃)₄]²⁺ + H₂O.", "ωB97M-V": 10.1, "PBE0-D3(BJ)": 10.6, "r²SCAN-D4": 9.0, "CCSD(T)": 11.0}], "agreement": {"margin": 0.5, "all methods": {"on_each_member's_sign": {"agree": 4, "disagree": 0}, "on_each_pair's_order": {"agree": 3, "disagree": 1, "too_close_to_tell": 2}}, "PBE0-D3(BJ) against ωB97M-V": {"on_each_member's_sign": {"agree": 4, "disagree": 0}, "on_each_pair's_order": {"agree": 5, "disagree": 0, "too_close_to_tell": 1}, "mean_difference": 0.45, "mean_absolute_difference_as_percent_of_the_mean_size": 6.4, "mean_absolute_difference_in_changes_between_members_as_percent_of_their_mean_size": 49.6}, "r²SCAN-D4 against ωB97M-V": {"on_each_member's_sign": {"agree": 4, "disagree": 0}, "on_each_pair's_order": {"agree": 3, "disagree": 1, "too_close_to_tell": 2}, "mean_difference": -0.5, "mean_absolute_difference_as_percent_of_the_mean_size": 10.0, "mean_absolute_difference_in_changes_between_members_as_percent_of_their_mean_size": 87.2}, "CCSD(T) against ωB97M-V": {"on_each_member's_sign": {"agree": 4, "disagree": 0}, "on_each_pair's_order": {"agree": 5, "disagree": 0, "too_close_to_tell": 1}, "mean_difference": 0.975, "mean_absolute_difference_as_percent_of_the_mean_size": 8.9, "mean_absolute_difference_in_changes_between_members_as_percent_of_their_mean_size": 6.0}}}, {"quantity": "log₁₀ K of binding, with no outer waters", "methods_and_checks": ["Single points in def2-TZVPD and SMD water, with any CCSD(T) in a local approximation (DLPNO) and near its basis limit, on B3LYP-D4's structures and vibrations of the lowest forms that a learned potential proposed, at 25 °C. Each species' form was chosen by ωB97M-V, allowing for outer waters, and so needn't be its lowest without them, or in another method. Against 553 binding constants that were measured, or follow from measured constants, ωB97M-V's values with no outer waters were 9.3 powers of ten off on average (185% of their mean size), with a mean error of +9.3. The other methods' average misses were: PBE0-D3(BJ) 10.0, r²SCAN-D4 10.1, LC-ωPBE-D3(BJ) 10.4, CCSD(T) 9.1 (on 188). Between like-charged cases that differ only in the ion or the ligand, the 2741 changes were off by 121% of their measured mean size, and 93% of the 1754 of a power of ten or more had the right sign. Within one oxidation state, the 2708 changes were off by 120% of their measured mean size, and 93% of the 1736 of a power of ten or more had the right sign. The check of ωB97M-V, whose marks were 2 powers of ten, 50% and 85%, was missed."], "members": [{"member": "n = 1", "note": "[Pt(H₂O)₄]²⁺ + NH₃ ⇌ [Pt(NH₃)(H₂O)₃]²⁺ + H₂O.", "ωB97M-V": 16.5, "PBE0-D3(BJ)": 17.9, "r²SCAN-D4": 17.3, "LC-ωPBE-D3(BJ)": 17.5, "CCSD(T)": 17.5}, {"member": "n = 2", "note": "[Pt(NH₃)(H₂O)₃]²⁺ + NH₃ ⇌ [Pt(NH₃)₂(H₂O)₂]²⁺ + H₂O.", "ωB97M-V": 15.3, "PBE0-D3(BJ)": 16.8, "r²SCAN-D4": 16.2, "LC-ωPBE-D3(BJ)": 16.4, "CCSD(T)": 16.4}, {"member": "n = 3", "note": "[Pt(NH₃)₂(H₂O)₂]²⁺ + NH₃ ⇌ [Pt(NH₃)₃(H₂O)]²⁺ + H₂O.", "ωB97M-V": 13.4, "PBE0-D3(BJ)": 14.6, "r²SCAN-D4": 13.9, "LC-ωPBE-D3(BJ)": 14.5, "CCSD(T)": 14.3}, {"member": "n = 4", "note": "[Pt(NH₃)₃(H₂O)]²⁺ + NH₃ ⇌ [Pt(NH₃)₄]²⁺ + H₂O.", "ωB97M-V": 11.7, "PBE0-D3(BJ)": 12.9, "r²SCAN-D4": 12.1, "LC-ωPBE-D3(BJ)": 12.8, "CCSD(T)": 12.6}], "agreement": {"margin": 0.5, "all methods": {"on_each_member's_sign": {"agree": 4, "disagree": 0}, "on_each_pair's_order": {"agree": 6, "disagree": 0}}, "PBE0-D3(BJ) against ωB97M-V": {"on_each_member's_sign": {"agree": 4, "disagree": 0}, "on_each_pair's_order": {"agree": 6, "disagree": 0}, "mean_difference": 1.32, "mean_absolute_difference_as_percent_of_the_mean_size": 9.3, "mean_absolute_difference_in_changes_between_members_as_percent_of_their_mean_size": 6.7}, "r²SCAN-D4 against ωB97M-V": {"on_each_member's_sign": {"agree": 4, "disagree": 0}, "on_each_pair's_order": {"agree": 6, "disagree": 0}, "mean_difference": 0.65, "mean_absolute_difference_as_percent_of_the_mean_size": 4.6, "mean_absolute_difference_in_changes_between_members_as_percent_of_their_mean_size": 11.0}, "LC-ωPBE-D3(BJ) against ωB97M-V": {"on_each_member's_sign": {"agree": 4, "disagree": 0}, "on_each_pair's_order": {"agree": 6, "disagree": 0}, "mean_difference": 1.07, "mean_absolute_difference_as_percent_of_the_mean_size": 7.6, "mean_absolute_difference_in_changes_between_members_as_percent_of_their_mean_size": 1.8}, "CCSD(T) against ωB97M-V": {"on_each_member's_sign": {"agree": 4, "disagree": 0}, "on_each_pair's_order": {"agree": 6, "disagree": 0}, "mean_difference": 0.975, "mean_absolute_difference_as_percent_of_the_mean_size": 6.9, "mean_absolute_difference_in_changes_between_members_as_percent_of_their_mean_size": 4.3}}}, {"quantity": "the product's shortest bond from the centre to that ligand, in Å", "methods_and_checks": ["B3LYP-D4 in C-PCM water, with no outer waters. Each species' form was chosen by ωB97M-V, allowing for outer waters, and so needn't be its lowest without them, or in another method."], "members": [{"member": "n = 1", "note": "In [Pt(NH₃)(H₂O)₃]²⁺.", "B3LYP-D4": 2.023}, {"member": "n = 2", "note": "In [Pt(NH₃)₂(H₂O)₂]²⁺.", "B3LYP-D4": 2.026}, {"member": "n = 3", "note": "In [Pt(NH₃)₃(H₂O)]²⁺.", "B3LYP-D4": 2.032}, {"member": "n = 4", "note": "In [Pt(NH₃)₄]²⁺.", "B3LYP-D4": 2.069}]}]}